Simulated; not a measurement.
{"formula": "NiAgBi2", "space_group": "P-3m1", "property": "relaxed structure and formation energy", "method": {"name": "r²SCAN", "program": "dft", "known_error": "On compounds other than oxides and halides in our tests, it missed measured formation enthalpies by 0.06 eV per atom and volumes by 1.6% on average. Its competing phases and elements may have used any of our builds. Put on one zero, their energies agreed within 0.13 meV per atom in nine of ten, but about one magnetic run in fifty ended in another state."}, "notes": ["A learned potential took the relaxation's first steps, and DFT finished it. No distortion of lower symmetry was looked for, except any that an order of spins or orbitals brings, so the crystal may be unstable against one.", "The values with spin–orbit coupling rest on a further run, with no atom moved. All the others leave it out. In our tests on four compounds of Pb, formation energies lay 0.12 eV per atom below measured enthalpies on average without the coupling, and 0.03 below with it.", "The hull is built from a list of measured and predicted phases of these elements, in the same method. Most of those were relaxed by a learned potential and then loosely by DFT, which in a few left the potential's cell as it was.", "In our tests the cohesive energies of 22 transition metals missed by 0.4 eV per atom on average, and a compound carries its elements' errors in proportion.", "Without spin–orbit coupling, which lowers free atoms of Tl, Pb, Bi and Po, the cohesive energy is too high.", "The states at the Fermi level are averaged over about 0.1 eV.", "The formation energy is relative to ferromagnetic fcc Ni, fcc Ag and rhombohedral Bi.", "Our list of phases has no other structure of this formula, so none was compared."], "structure": {"cell": {"a": 4.301, "c": 5.634}, "sites": [["Ni", "1a", 0, 0, 0], ["Ag", "1b", 0, 0, 0.5], ["Bi", "2d", "1/3", "2/3", 0.2038]], "relaxed_in": "r²SCAN", "before_relaxation": {"source": "a calculated one, made by putting other elements into a structure from the Materials Project or the Crystallography Open Database and relaxing it with the learned potential PET-OMat", "space_group": "P-3m1", "cell": {"a": 4.395, "c": 5.534}, "sites": [["Ni", "1a", 0, 0, 0], ["Ag", "1b", 0, 0, 0.5], ["Bi", "2d", "1/3", "2/3", 0.2032]]}}, "values": {"formation_energy_eV_per_atom": 0.046, "energy_above_hull_meV_per_atom": 46, "cohesive_energy_eV_per_atom": 2.98, "band_gap_eV": 0.0, "states_at_fermi_level_per_eV_per_atom": 0.36, "unenhanced_sommerfeld_coefficient_mJ_per_K2_per_mol_of_atoms": 0.86, "density_g_per_cm3": 10.75, "volume_Å3_per_atom": 22.57, "magnetic_order": "none", "formation_energy_with_spin_orbit_eV_per_atom": 0.087, "band_gap_with_spin_orbit_eV": 0.0, "states_at_fermi_level_with_spin_orbit_per_eV_per_atom": 0.37, "dimensions_of_bonding": 3, "is_polar": false, "nearest_neighbours_Å": {"Ni–Bi": 2.74, "Ni–Ag": 2.82}, "neighbours": {"Ni": "6 Bi at 2.74 Å and 2 Ag at 2.82 Å", "Ag": "2 Ni at 2.82 Å and 6 Bi at 2.99 Å", "Bi": "3 Ni at 2.74 Å, 3 Ag at 2.99 Å and 3 Bi at 3.38 Å"}, "lowest_mixture_of_other_formulas": [{"formula": "Bi", "share_of_atoms": 0.5}, {"formula": "Ag", "share_of_atoms": 0.25}, {"formula": "Ni", "share_of_atoms": 0.25}], "energy_above_that_mixture_meV_per_atom": 46}, "notes_on_the_results": {"notes": ["No lower state came from starting with parallel or opposed spins."]}, "run_times": {"relaxation_and_ground_state": ["r²SCAN single point, 8 runs: from 5 s (4 atoms, 448 k-points, light settings) to 13 s (8 atoms, 243 k-points, spin-polarised, light settings) on 4 vCPUs (AMD EPYC), summing to 60 s.", "r²SCAN single point, 2 runs (8 atoms, spin-polarised, light settings): 9 s (256 k-points) and 9 s (224 k-points) on 16 vCPUs (AMD EPYC).", "r²SCAN relaxation (4 atoms, 525 k-points, 5 steps): 11 s on 4 vCPUs (AMD EPYC).", "r²SCAN relaxation (4 atoms, 2,916 k-points, 5 steps): 14 s on 16 vCPUs (AMD EPYC).", "r²SCAN single point with band energies (4 atoms, 486 k-points, bands at 250 k-points): 11 s on 4 vCPUs (AMD EPYC).", "r²SCAN single point with density of states (4 atoms, 1,920 k-points): 17 s on 4 vCPUs (AMD EPYC).", "r²SCAN+SOC single point with density of states (4 atoms, 1,920 k-points): 20 s on 16 vCPUs (AMD EPYC).", "Together these used 20 vCPU-minutes."]}}